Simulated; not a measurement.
{"formula": "Rb3LiMn2Br8", "space_group": "P-3m1", "property": "electric field gradients and quadrupole couplings", "method": {"name": "r²SCAN+U+rVV10 (U = 1.7 eV on Mn)", "program": "dft", "known_error": "In our tests on 74 crystals, none a known magnet or with a U, 83 quadrupole couplings lay typically 10% from the measured ones, but small ones can be far off, and in four salts with nearly degenerate d orbitals Fe's Mössbauer splittings were mostly 1.6 to 3 times too large."}, "notes": ["The gradients are for atoms at rest. Vzz is the tensor's principal value of largest size. A coupling is the size of eQVzz/h, for the isotope's tabulated quadrupole moment Q (Stone, IAEA, INDC(NDS)-0833, 2021). A site's number counts its element's sites in the structure's order.", "The gradients are those of the magnetic state, whose order, uneven filling of the orbitals or slight distortion can give a site a gradient or an asymmetry that the structure's symmetry forbids. Where it makes a site's atoms differ, the largest is given. An NQR line leaves out the hyperfine field of that order, which would split it.", "The remaining notes are on the crystal's structure and ground state.", "In our tests on five chlorides and bromides, the gap in r²SCAN with a U was up to 1.5 eV too narrow.", "r²SCAN+U+rVV10 can choose the wrong magnetic order, or give one to a crystal that really has none."], "values": {"sites": {"Rb1": {"Vzz_1e21_V_per_m2": -2.6, "asymmetry": 0.0, "isotope": "87Rb", "quadrupole_coupling_size_MHz": 8.4, "highest_NQR_line_MHz": 4.2}, "Rb2": {"Vzz_1e21_V_per_m2": -2.33, "asymmetry": 0.0, "isotope": "87Rb", "quadrupole_coupling_size_MHz": 7.53, "highest_NQR_line_MHz": 3.77}, "Li": {"Vzz_1e21_V_per_m2": -0.011, "asymmetry": 0.01, "isotope": "7Li", "quadrupole_coupling_size_MHz": 0.011, "highest_NQR_line_MHz": 0.005}, "Mn": {"Vzz_1e21_V_per_m2": -3.32, "asymmetry": 0.0, "isotope": "55Mn", "quadrupole_coupling_size_MHz": 26.5, "highest_NQR_line_MHz": 7.95}, "Br1": {"Vzz_1e21_V_per_m2": 15.6, "asymmetry": 0.0, "Vzz_axis": "along c (towards a neighbouring Mn)", "isotope": "79Br", "quadrupole_coupling_size_MHz": 116, "highest_NQR_line_MHz": 58.1}, "Br2": {"Vzz_1e21_V_per_m2": 14.7, "asymmetry": 0.1, "Vzz_axis": "along its bonds to Li and Mn", "isotope": "79Br", "quadrupole_coupling_size_MHz": 110, "highest_NQR_line_MHz": 55.1}}}, "structure": {"cell": {"a": 7.506, "c": 9.573}, "sites": [["Rb", "1a", 0, 0, 0], ["Rb", "2d", "1/3", "2/3", 0.3897], ["Li", "1b", 0, 0, 0.5], ["Mn", "2d", "1/3", "2/3", 0.7959], ["Br", "2d", "1/3", "2/3", 0.0506], ["Br", "6i", 0.1606, 0.8394, 0.6793]], "relaxed_in": "r²SCAN+U+rVV10 (U = 1.7 eV on Mn)", "starting_structure": "a calculated one from the Alexandria database"}, "ground_state": {"method": "r²SCAN+U+rVV10", "program": "dft", "energy_above_hull_meV_per_atom": 56, "magnetic_order": "antiferromagnetic"}, "notes_on_the_results": {"notes": ["By Löwdin's projections, Br1's p orbital along the axis of Vzz holds 1.80 electrons, and the two across it 1.95 each on average; Br2's p orbital along the axis of Vzz holds 1.82 electrons, and the two across it 1.94 each on average. These counts move charge from anions to cations, so they compare only between sites with like neighbours, and to about 0.03 electron. In our tests an imbalance of under 0.2 electron followed the gradient poorly."]}, "run_times": {"this_property": ["r²SCAN+U+rVV10 single point with electric field gradients (28 atoms, 72 k-points, spin-polarised): 86 s on 16 vCPUs (Intel Xeon).", "r²SCAN+U+rVV10 single point (28 atoms, 72 k-points, spin-polarised): 54 s on 16 vCPUs (AMD EPYC).", "Together these used 37 vCPU-minutes."]}}